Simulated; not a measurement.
{"formula": "Ba2In2O5", "space_group": "Ima2", "property": "point defect", "of": {"defect": "K on Ba's site"}, "method": {"name": "DD-RSH-CAM supercell at one k-point, with the atoms held where r²SCAN left them after a search in PBEsol, and corrected for its size", "program": "VASP 6.6.1, with our DFT code for the band gap and the permittivities, and pydefect 0.10.1 for the correction", "known_error": "Four deep acceptors' levels were 0.4 to 1.2 eV deeper than measured."}, "notes": ["Charges from +1 to −1 were calculated, in a supercell of 90 atoms whose images lie 12.6 Å apart. There, at one mean-value k-point, away from Γ, VASP relaxed eight defect structures with PBEsol, and then, with r²SCAN, the best at each charge that the defect held. A relaxation stops, often at its first step in the second functional, once it is predicted to gain under 4 meV more in the first or 8 meV in the second, and that gain is counted. One that runs out of steps may have up to 50 meV left. The size correction (after Kumagai and Oba) uses a static permittivity of 13.0 to 16.7 by axis.", "VASP then ran DD-RSH-CAM on four of the defect's structures and on the perfect cell, with the atoms held. Those are the states that were stable in r²SCAN or might become so, and the hybrid hasn't tested any other charge. The valence-band top is the perfect cell's highest level, moved by r²SCAN's step from its k-point to the true top, and the gap of 3.3 eV is DD-RSH-CAM's by our DFT code. DD-RSH-CAM's share of exact exchange falls from 100% at short range to 24% at long range, which is the inverse of the crystal's electronic permittivity, and is half way between at 0.4 Å.", "Only the nearest neighbours are listed, so longer bonds may be left out.", "In our tests on nine oxides of Zn, Cd or main-group metals, DD-RSH-CAM's gap was always wider than the measured one, by 0.7 eV on average. So this gap may be too wide, and levels may lie nearer one edge or both than is given.", "The remaining notes are on the crystal's structure and ground state.", "The gap of an oxide of Zn, Cd, In or tetravalent Sn in r²SCAN is often half the real one."], "caution": "Some of these results are doubtful; see the notes after them.", "values": {"host_band_gap_eV": 3.26, "stable_charges": [0, -1], "further_charges_may_be_stable": true, "transition_levels": [{"charges": "0/-1", "above_valence_band_eV": 0.84, "below_conduction_band_eV": 2.42}]}, "structure": {"cell": {"a": 16.709, "b": 6.135, "c": 5.983}, "sites": [["Ba", "8c", 0.1089, 0.0153, 0], ["In", "4a", 0, 0, 0.4952], ["In", "4b", 0.25, 0.5633, 0.0263], ["O", "4b", 0.25, 0.6332, 0.3687], ["O", "8c", 0.0081, 0.7459, 0.2488], ["O", "8c", 0.1371, 0.0537, 0.4742]], "relaxed_in": "r²SCAN", "starting_structure": "a calculated one from the Materials Project"}, "ground_state": {"method": "r²SCAN", "program": "our DFT code", "energy_above_hull_meV_per_atom": 1, "magnetic_order": "none"}, "notes_on_the_results": {"notes": ["As the Fermi level rises through the gap, the defect's charge goes from 0 to −1. (0/−1) lies 0.84 eV above the valence-band top and 2.42 eV below the conduction-band bottom. No positive state was found to be stable in the gap (but no starting structure put a second hole into the first one's distortion).", "Counting from the valence-band top, the study from r²SCAN's energies, in HSE06's gap of 2.2 eV, has (0/−1) at 0.29 eV. That puts (0/−1) 1.89 eV below HSE06's conduction-band bottom. That study's energy at a charge of 0 isn't plain r²SCAN's, whose self-interaction tends to spread a carrier. The trapped hole's energy is taken from its orbital, as calculated in the same structure without that carrier.", "At a charge of −1, it has 8 O at 2.65 to 3.34 Å, where Ba had 8 O at 2.65 to 3.19 Å. At a charge of 0, with one unpaired electron and 77% of the atoms' spin on one O, it has 8 O at 2.64 to 3.35 Å, where Ba had 8 O at 2.65 to 3.19 Å.", "At a charge of 0, DD-RSH-CAM leaves a force of 1.0 eV/Å, net of any in the perfect cell, on an atom, so that state might gain up to some tenths of an eV by relaxing.", "The remaining notes are on the crystal's structure and ground state.", "Learned potentials relaxed some other structures of this formula and put them higher, and DFT didn't calculate them, so one may still be lower."]}, "run_times": {"this_property": ["Our DFT code, r²SCAN DFPT permittivity and Born charges with their ground state (18 atoms, 72 k-points, further k-points of its own for the field's response): 63 s on 16 vCPUs (AMD EPYC).", "Our DFT code, RPA@r²SCAN dielectric matrix at one q-point with its ground state (18 atoms, 4 k-points, 1,279 empty bands, 150 eV screening cutoff): 43 s on 16 vCPUs (AMD EPYC).", "Our DFT code, DD-RSH-CAM single point (18 atoms, 64 k-points): 3.6 min on 16 vCPUs (AMD EPYC).", "Our DFT code, r²SCAN single point (18 atoms, 32 k-points): 19 s on 4 vCPUs (Intel Xeon Platinum 8375C).", "Our DFT code, HSE06 single point (18 atoms, 64 k-points): 1.8 min on 16 vCPUs (AMD EPYC).", "Our DFT code, r²SCAN single point with band energies (18 atoms, 64 k-points, bands at 4 k-points): 21 s on 4 vCPUs (AMD EPYC).", "Our DFT code, r²SCAN DFPT Γ-point phonons, permittivity and Born charges with their ground state (18 atoms, 72 k-points, further k-points of its own for the field's response): 2.1 min on 16 vCPUs (Intel Xeon).", "pydefect, finite-size charge corrections, 21 runs: 2 to 3 s each on 4 vCPUs, summing to 54 s.", "Its runs, timed or not, include those on the perfect crystal, and the semilocal search for the defect's structures."]}}